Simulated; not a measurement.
{"formula": "Fe3Pt12Ga", "space_group": "P4/mmm", "property": "relaxed structure and formation energy", "method": {"name": "r²SCAN", "program": "our DFT code", "known_error": "On magnetic metals in our tests, it missed measured formation enthalpies by 0.08 eV per atom and volumes by 2% on average. Its competing phases and elements may have used any of our builds. Put on one zero, their energies agreed within 0.13 meV per atom in nine of ten, but about one magnetic run in fifty ended in another state."}, "notes": ["A learned potential took the relaxation's first steps, and DFT finished it. No distortion of lower symmetry was looked for, except any that an order of spins or orbitals brings, so the crystal may be unstable against one.", "The values with spin–orbit coupling rest on a further run, with no atom moved and the spins started along c. All the others leave it out. In our tests on six compounds, our DFT code and VASP differed by 0.01 eV per atom on average in the coupling's effect on the formation energy.", "The hull is built from a list of measured and predicted phases of these elements, in the same method. Most of those were relaxed by a learned potential and then loosely by DFT, which in a few left the potential's cell as it was.", "In our tests the cohesive energies of 22 transition metals missed by 0.4 eV per atom on average, and a compound carries its elements' errors in proportion.", "The states at the Fermi level are averaged over about 0.1 eV.", "A label such as Fe1 counts that element's sites, in the structure's order.", "The formation energy is relative to ferromagnetic bcc Fe, fcc Pt and α-Ga.", "Our list of phases has no other structure of this formula, so none was compared.", "r²SCAN puts the magnetic metals Cr, Fe and Co too low in energy beside many of their compounds, so one that has been made can seem unstable, most of all where that element is among its competing phases. In our tests, the formation energies of CoSb, Co₂P, Zr₂Co, HfCo₂, FeGe, FeSi and Cr₃Si lay about 0.1 to 0.2 eV per atom above measured ones, but those of Pt's alloys with Cr or Fe (CrPt₃, FePt, FePt₃ and Fe₃Pt) lay about as far below.", "r²SCAN can give a metal moments that are too large, or that the real one lacks, and can choose the wrong order."], "caution": "Some of these results are doubtful; see the notes after them.", "values": {"formation_energy_eV_per_atom": -0.339, "energy_above_hull_meV_per_atom": 4, "cohesive_energy_eV_per_atom": 5.65, "band_gap_eV": 0.0, "states_at_fermi_level_per_eV_per_atom": 0.68, "unenhanced_sommerfeld_coefficient_mJ_per_K2_per_mol_of_atoms": 1.6, "density_g_per_cm3": 18.17, "volume_Å3_per_atom": 14.73, "magnetic_order": "antiferromagnetic", "kind_of_order_is_decided_in_this_method": true, "net_moment_μB_per_formula_unit": 0.0, "formation_energy_with_spin_orbit_eV_per_atom": -0.316, "band_gap_with_spin_orbit_eV": 0.0, "states_at_fermi_level_with_spin_orbit_per_eV_per_atom": 0.72, "dimensions_of_bonding": 3, "is_polar": false, "nearest_neighbours_Å": {"Fe–Pt": 2.73, "Pt–Pt": 2.74, "Pt–Ga": 2.75}, "neighbours": {"Fe1 and Fe2": "12 Pt at 2.73 to 2.76 Å [cuboctahedron]", "Pt1, Pt3 and Pt4": "4 Fe at 2.75 to 2.76 Å and 8 Pt at 2.74 to 2.75 Å [cuboctahedron]", "Pt2": "4 Ga at 2.75 Å and 8 Pt at 2.77 Å [cuboctahedron]", "Pt5": "2 Fe at 2.73 Å, 8 Pt (2 at 2.74, 4 at 2.75 and 2 at 2.77 Å) and 2 Ga at 2.77 Å [cuboctahedron]", "Ga": "12 Pt (4 at 2.75 and 8 at 2.77 Å) [cuboctahedron]"}, "shortest_distances_of_other_pairs_Å": {"Fe–Fe": 3.88, "Ga–Ga": 3.88, "Fe–Ga": 3.9}, "lowest_mixture_of_other_formulas": [{"formula": "FePt3", "space_group": "Pm-3m", "share_of_atoms": 0.75, "formation_energy_eV_per_atom": -0.297, "structure_is_from": "the Materials Project"}, {"formula": "Pt3Ga", "space_group": "P4/mbm", "share_of_atoms": 0.25, "formation_energy_eV_per_atom": -0.48, "structure_is_from": "the Materials Project"}], "energy_above_that_mixture_meV_per_atom": 4}, "structure": {"cell": {"a": 3.884, "c": 15.621}, "sites": [["Fe", "1a", 0, 0, 0], ["Fe", "2g", 0, 0, 0.2501], ["Pt", "1c", 0.5, 0.5, 0], ["Pt", "1d", 0.5, 0.5, 0.5], ["Pt", "2h", 0.5, 0.5, 0.2492], ["Pt", "4i", 0, 0.5, 0.1245], ["Pt", "4i", 0, 0.5, 0.3731], ["Ga", "1b", 0, 0, 0.5]], "relaxed_in": "r²SCAN", "before_relaxation": {"source": "a calculated one from the Alexandria database", "space_group": "P4/mmm", "cell": {"a": 3.934, "c": 15.605}, "sites": [["Fe", "1a", 0, 0, 0], ["Fe", "2g", 0, 0, 0.2502], ["Pt", "1c", 0.5, 0.5, 0], ["Pt", "1d", 0.5, 0.5, 0.5], ["Pt", "2h", 0.5, 0.5, 0.2484], ["Pt", "4i", 0, 0.5, 0.1243], ["Pt", "4i", 0, 0.5, 0.3722], ["Ga", "1b", 0, 0, 0.5]]}}, "notes_on_the_results": {"notes": ["In its magnetic order, a distortion strains the crystal by up to 0.5%, which is averaged out in the structure that is given."]}, "run_times": {"relaxation_and_ground_state": ["The learned potential PET-OMat, first guess at the structure, which DFT may not use (16 atoms): 10 s on 4 vCPUs (AMD EPYC).", "Our DFT code, r²SCAN single point, 6 runs (16 atoms): from 16 s (32 k-points, spin-polarised) to 81 s (196 k-points, spin-polarised, light settings) on 4 vCPUs (Intel Xeon), summing to 4.2 min.", "Our DFT code, r²SCAN single point, 15 runs (spin-polarised): from 21 s (16 atoms, 256 k-points, light settings) to 3.3 min (32 atoms, 576 k-points) on 16 vCPUs, summing to 13 min.", "Our DFT code, r²SCAN relaxation, 3 runs (spin-polarised): from 30 s (16 atoms, 196 k-points, 4 steps) to 94 s (32 atoms, 80 k-points, 5 steps) on 16 vCPUs, summing to 2.7 min.", "Our DFT code, r²SCAN single point (16 atoms, 196 k-points, spin-polarised, light settings): 2.0 min on 4 vCPUs (Intel Xeon).", "Our DFT code, r²SCAN single point with band energies (32 atoms, 576 k-points, bands at 122 k-points, spin-polarised): 2.8 min on 16 vCPUs (AMD EPYC).", "Our DFT code, r²SCAN single point with density of states (32 atoms, 50 k-points, 400-point k-mesh for the density of states, spin-polarised): 60 s on 16 vCPUs (AMD EPYC).", "Our DFT code, r²SCAN+SOC single point with density of states (32 atoms, 50 k-points, 400-point k-mesh for the density of states): 5.8 min on 16 vCPUs (Intel Xeon).", "Together these used 7.2 vCPU-hours."]}}